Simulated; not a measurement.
{"formula": "NdPtAl", "space_group": "Pnma", "property": "Bader charges", "method": {"name": "r²SCAN, with Bader's analysis of the density", "program": "our DFT code", "known_error": "In our tests on ten compounds of lanthanides with 4f in the core, our DFT code's charge on the lanthanide was 0.03 to 0.08 e higher than VASP's, and no other element's differed by more."}, "notes": ["A Bader charge is not an oxidation state: in a salt it's usually smaller, and in an alloy it also counts how the atoms share the space.", "Our own script averages the atoms' charges, and gives any maximum of the density on a bond between two like atoms of a non-metal or metalloid to those atoms.", "Electrons between the atoms, as in an electride, count as an atom's unless the density has a maximum there.", "The values leave out spin–orbit coupling.", "The remaining notes are on the crystal's structure and ground state.", "Nd is calculated as trivalent, with its 4f electrons held in the core, so their moment and levels are left out. Its PAW file is pslibrary's, regenerated with an added f projector that was set by agreement with VASP.", "The ground state's values with spin–orbit coupling are our DFT code's without it, plus the changes that VASP finds in r²SCAN, since our DFT code can't add it with our PAW files that hold 4f electrons in the core."], "caution": "The crystal's structure or ground state is in some doubt; see the notes after the results.", "values": {"mean_charges_e": {"Nd": 1.49, "Pt": -2.86, "Al": 1.37}, "mean_basin_volumes_Å3": {"Nd": 19.5, "Pt": 32.8, "Al": 10.4}}, "structure": {"cell": {"a": 7.159, "b": 4.493, "c": 7.804}, "sites": [["Nd", "4c", 0.0305, 0.25, 0.1809], ["Pt", "4c", 0.2831, 0.25, 0.8869], ["Al", "4c", 0.1427, 0.25, 0.5664]], "relaxed_in": "r²SCAN", "starting_structure": "a calculated one from the Materials Project"}, "ground_state": {"method": "r²SCAN", "program": "our DFT code", "energy_above_hull_meV_per_atom": 0, "magnetic_order_without_4f_moments": "none"}, "notes_on_the_results": {"notes": ["The remaining notes are on the crystal's structure and ground state.", "Learned potentials relaxed some other structures of this formula and put them higher, and DFT didn't calculate them, so one may still be lower."]}, "run_times": {"this_property": ["Our DFT code, r²SCAN single point with Bader charges (12 atoms, 360 k-points): 19 s on 16 vCPUs (AMD EPYC)."]}}